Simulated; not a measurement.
{"formula": "MnCo2Zn", "space_group": "P4/mmm", "property": "relaxed structure and formation energy", "method": {"name": "r²SCAN", "program": "dft", "known_error": "On magnetic metals in our tests, it missed measured formation enthalpies by 0.08 eV per atom and volumes by 2% on average. Its competing phases and elements may have used any of our builds. Put on one zero, their energies agreed within 0.13 meV per atom in nine of ten, but about one magnetic run in fifty ended in another state."}, "notes": ["A learned potential took the relaxation's first steps, and DFT finished it. No distortion of lower symmetry was looked for, except any that an order of spins or orbitals brings, so the crystal may be unstable against one.", "The hull is built from a list of measured and predicted phases of these elements, in the same method. Most of those were relaxed by a learned potential and then loosely by DFT, which in a few left the potential's cell as it was.", "In our tests the cohesive energies of 22 transition metals missed by 0.4 eV per atom on average, and a compound carries its elements' errors in proportion.", "The states at the Fermi level are averaged over about 0.1 eV.", "The formation energy is relative to antiferromagnetic δ-Mn (lower in r²SCAN than its usual form), ferromagnetic fcc Co (lower in r²SCAN than its usual form) and hcp Zn.", "r²SCAN puts the magnetic metals Cr, Fe and Co too low in energy beside many of their compounds, so one that has been made can seem unstable, most of all where that element is among its competing phases. In our tests, the formation energies of CoSb, Co₂P, Zr₂Co, HfCo₂, FeGe, FeSi and Cr₃Si lay about 0.1 to 0.2 eV per atom above measured ones, but those of Pt's alloys with Cr or Fe (CrPt₃, FePt, FePt₃ and Fe₃Pt) lay about as far below.", "r²SCAN can give a metal moments that are too large, or that the real one lacks, and can choose the wrong order."], "caution": "Some of these results are doubtful; see the notes after them.", "structure": {"cell": {"a": 2.87, "c": 5.625}, "sites": [["Mn", "1a", 0, 0, 0], ["Co", "2h", 0.5, 0.5, 0.2437], ["Zn", "1b", 0, 0, 0.5]], "relaxed_in": "r²SCAN", "before_relaxation": {"source": "a calculated one from the Alexandria database", "space_group": "P4/mmm", "cell": {"a": 2.851, "c": 5.693}, "sites": [["Mn", "1a", 0, 0, 0], ["Co", "2h", 0.5, 0.5, 0.2345], ["Zn", "1b", 0, 0, 0.5]]}}, "values": {"formation_energy_eV_per_atom": 0.006, "energy_above_hull_meV_per_atom": 138, "cohesive_energy_eV_per_atom": 3.53, "band_gap_eV": 0.0, "states_at_fermi_level_per_eV_per_atom": 1.05, "unenhanced_sommerfeld_coefficient_mJ_per_K2_per_mol_of_atoms": 2.47, "density_g_per_cm3": 8.54, "volume_Å3_per_atom": 11.58, "magnetic_order": "antiferromagnetic", "kind_of_order_is_decided_in_this_method": false, "net_moment_μB_per_formula_unit": 0.0, "dimensions_of_bonding": 3, "is_polar": false, "nearest_neighbours_Å": {"Mn–Co": 2.45, "Co–Zn": 2.49}, "neighbours": {"Mn": "8 Co at 2.45 Å, 2 Zn at 2.81 Å and 4 Mn at 2.87 Å", "Co": "4 Mn at 2.45 Å, 4 Zn at 2.49 Å and 6 Co (1 at 2.74, 4 at 2.87 and 1 at 2.88 Å)", "Zn": "8 Co at 2.49 Å, 2 Mn at 2.81 Å and 4 Zn at 2.87 Å"}, "lowest_mixture_of_other_formulas": [{"formula": "MnCo2", "space_group": "Cmmm", "share_of_atoms": 0.536, "formation_energy_eV_per_atom": -0.151, "structure_is_from": "our own calculations"}, {"formula": "MnCoZn2", "space_group": "I4/mmm", "share_of_atoms": 0.286, "formation_energy_eV_per_atom": -0.135, "structure_is_from": "Alexandria"}, {"formula": "Co2Zn3", "space_group": "P4_132", "share_of_atoms": 0.179, "formation_energy_eV_per_atom": -0.069, "structure_is_from": "our own calculations"}], "energy_above_that_mixture_meV_per_atom": 138}, "notes_on_the_results": {"notes": ["Another structure of this formula, one built by analogy with a form of MnNi₂Zn, in space group Fm-3m, lies 4 meV per atom above the crystal, which counts as a tie, and has nearly the same volume.", "The magnetic order is undecided, since the lowest states are too close to rank with confidence."]}, "run_times": {"relaxation_and_ground_state": ["The learned potential PET-OMat, first guess at the structure, which DFT may not use (4 atoms): 7 s on 4 vCPUs (Intel Xeon).", "r²SCAN single point, 15 runs (spin-polarised): from 8 s (4 atoms, 192 k-points) to 20 s (8 atoms, 512 k-points, light settings) on 4 vCPUs (AMD EPYC), summing to 3.1 min.", "r²SCAN single point, 5 runs (spin-polarised): from 8 s (8 atoms, 500 k-points, light settings) to 49 s (16 atoms, 1,152 k-points) on 16 vCPUs (AMD EPYC), summing to 95 s.", "r²SCAN relaxation (4 atoms, 784 k-points, spin-polarised, 10 steps): 27 s on 4 vCPUs (AMD EPYC).", "r²SCAN relaxation, 6 runs (spin-polarised): from 7 s (8 atoms, 392 k-points, 6 steps) to 25 s (16 atoms, 210 k-points, 7 steps) on 16 vCPUs (AMD EPYC), summing to 90 s.", "r²SCAN single point with band energies (8 atoms, 2,304 k-points, bands at 207 k-points, spin-polarised): 25 s on 16 vCPUs (AMD EPYC).", "Together these used 71 vCPU-minutes."]}}